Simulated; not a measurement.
{"formula": "V3GeC2", "space_group": "P6_3/mmc", "property": "electric field gradients and quadrupole couplings", "method": {"name": "r²SCAN", "program": "dft", "known_error": "In our tests on 74 crystals, none a known magnet or with a U, 83 quadrupole couplings lay typically 10% from the measured ones, but small ones can be far off, and in four salts with nearly degenerate d orbitals Fe's Mössbauer splittings were mostly 1.6 to 3 times too large."}, "notes": ["The gradients are for atoms at rest. Vzz is the tensor's principal value of largest size. A coupling is the size of eQVzz/h, for the isotope's tabulated quadrupole moment Q (Stone, IAEA, INDC(NDS)-0833, 2021). A site's number counts its element's sites in the structure's order.", "The gradients are those of the magnetic state, whose order, uneven filling of the orbitals or slight distortion can give a site a gradient or an asymmetry that the structure's symmetry forbids. Where it makes a site's atoms differ, the largest is given. An NQR line leaves out the hyperfine field of that order, which would split it."], "caution": "Some of these results are doubtful; see the notes after them.", "structure": {"cell": {"a": 2.96, "c": 17.144}, "sites": [["V", "2a", 0, 0, 0], ["V", "4f", "1/3", "2/3", 0.1324], ["Ge", "2b", 0, 0, 0.25], ["C", "4f", "1/3", "2/3", 0.5712]], "relaxed_in": "r²SCAN", "starting_structure": "a calculated one, made by putting other elements into a structure from the Materials Project or the Crystallography Open Database and relaxing it with the learned potential PET-OMat"}, "values": {"sites": {"V1": {"Vzz_1e21_V_per_m2": -0.92, "asymmetry": 0.06, "Vzz_axis": "at 52° to its shortest bond (to C)", "isotope": "51V", "quadrupole_coupling_size_MHz": 1.16, "highest_NQR_line_MHz": 0.248}, "V2": {"Vzz_1e21_V_per_m2": 1.05, "asymmetry": 0.1, "Vzz_axis": "along c", "isotope": "51V", "quadrupole_coupling_size_MHz": 1.32, "highest_NQR_line_MHz": 0.283}, "Ge": {"Vzz_1e21_V_per_m2": -18.7, "asymmetry": 0.01, "isotope": "73Ge", "quadrupole_coupling_size_MHz": 88.6, "highest_NQR_line_MHz": 14.8}, "C": {"Vzz_1e21_V_per_m2": 0.27, "asymmetry": 0.05}}}, "ground_state": {"method": "r²SCAN", "program": "dft", "energy_above_hull_meV_per_atom": 33, "magnetic_order": "antiferromagnetic"}, "notes_on_the_results": {"notes": ["By Löwdin's projections, V1's d orbitals hold 3.80 electrons, and dxy + dx²−y² − (dxz + dyz)/2 − dz² is −0.01, with z along the axis of Vzz; V2's d orbitals hold 3.92 electrons, and dxy + dx²−y² − (dxz + dyz)/2 − dz² is −0.05, with z along the axis of Vzz. These counts move charge from anions to cations, so they compare only between sites with like neighbours, and to about 0.03 electron. A positive imbalance makes Vzz more positive, but uneven p orbitals, which aren't counted, often outweigh it.", "At Ge and C, a coarser mesh of k-points may change the gradient by up to a quarter, or by 0.04 × 10²¹ V/m² where it is small.", "The remaining notes are on the crystal's structure and ground state.", "DFT often gives a metal weak moments that the real one lacks, so this one's may not be real."]}, "run_times": {"this_property": ["r²SCAN single point with electric field gradients, 2 runs (24 atoms, spin-polarised): 46 s (336 k-points) and 76 s (720 k-points) on 16 vCPUs (AMD EPYC).", "r²SCAN single point (24 atoms, 450 k-points, spin-polarised): 72 s on 16 vCPUs (AMD EPYC).", "Together these used 52 vCPU-minutes."]}}